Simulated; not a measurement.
{"formula": "RbGdF4", "space_group": "P4/mmm", "property": "orbital make-up of the electronic states", "method": {"name": "r²SCAN, with Löwdin's projections of the states", "program": "our DFT code", "known_error": "In our tests on 61 crystals, our DFT code and VASP agreed within 0.05 eV on a centre and 1 point on a share nine times in ten, but another choice of orbitals often changes a share by 10 to 60% of itself, and typically moves a centre by 0.1 eV, or by 0.3 for an early metal's d and 0.7 for a metal's p."}, "notes": ["Our DFT code projects the states on free atoms' orbitals, made orthogonal by Löwdin's method, and our own script averages over energy, so counts and shares are approximate.", "A shell's centre is the mean energy of the middle 80% of its filled states, over all its element's atoms, and its marks are the means around their 10% and 90% points. Its count includes its share of the bonds, so a formally empty shell has one too.", "What a shell has below the lowest energy that is counted, as in the 2s bands of N, O and F, is left out, so its count can be short.", "r²SCAN puts Gd's filled 4f states about 3 eV too high, and its empty ones too low.", "Energies are from the valence-band top, and states are counted down to −12 eV, or −17 for Rb 4p. A shell may have gaps between its marks, so its centre is a mean and needn't be a level. Weight in a distant band can pull a mark far out, and the centre too.", "The shares of the highest filled and the lowest empty state are means over any states that are degenerate with them. Those within 0.3 eV can differ, since a flatter band nearby can outweigh that state.", "The rest of the states lies in shells that aren't named, such as most elements' outer s, or in no orbital, as between the atoms. Most metals' empty p shells aren't projected on, so their neighbours' counts and shares take in part of that weight.", "The d shell of Gd is wide enough to take in part of the neighbours' states, so its weight in the filled states can be too high.", "These states are calculated without spin–orbit coupling, which would split Gd 4f and Rb 4p.", "The remaining notes are on the crystal's structure and ground state.", "The gap of a halide in r²SCAN is typically 25 to 35% too narrow, by our tests.", "r²SCAN can choose the wrong magnetic order, or give one to a crystal that really has none."], "caution": "The crystal's structure or ground state is in some doubt; see the notes after the results.", "values": {"filled_shells": {"Rb 4p": {"electrons_per_atom": 6.0, "centre_eV": -7.11, "lower_mark_eV": -7.4, "upper_mark_eV": -6.5}, "Gd 5d": {"electrons_per_atom": 0.9, "centre_eV": -2.42, "lower_mark_eV": -2.8, "upper_mark_eV": -1.5}, "Gd 4f": {"electrons_per_atom": 7.1, "centre_eV": -1.13, "lower_mark_eV": -1.9, "upper_mark_eV": -0.5}, "F 2p": {"electrons_per_atom": 5.6, "centre_eV": -1.6, "lower_mark_eV": -2.7, "upper_mark_eV": -0.6}}, "shares_within_0.3_eV_of_the_valence_band_top_percent": {"F 2p": 60, "Gd 4f": 39, "the rest": 1}, "shares_within_0.3_eV_of_the_conduction_band_bottom_percent": {"Gd 4f": 99, "F 2p": 1, "the rest": 1}, "shares_of_the_highest_filled_state_percent": {"F 2p": 56, "Gd 4f": 44}, "shares_of_the_lowest_empty_state_percent": {"Gd 4f": 95, "the rest": 5}, "other_spins_edge_below_the_valence_band_top_eV": 0.25, "other_spins_edge_above_the_conduction_band_bottom_eV": 0.61, "top_and_bottom_have_opposite_spins": true}, "structure": {"cell": {"a": 3.917, "c": 6.551}, "sites": [["Rb", "1a", 0, 0, 0], ["Gd", "1d", 0.5, 0.5, 0.5], ["F", "4i", 0, 0.5, 0.3046]], "relaxed_in": "r²SCAN", "starting_structure": "a calculated one, made by putting other elements into a structure from the Materials Project or the Crystallography Open Database and relaxing it with the learned potential PET-OMat"}, "ground_state": {"method": "r²SCAN", "program": "our DFT code", "energy_above_hull_meV_per_atom": 28, "magnetic_order": "ferromagnetic", "kind_of_order_is_decided_in_this_method": false}, "notes_on_the_results": {"notes": ["The highest energy at which Rb 4p holds most of the states is −6.89 eV, and the next band begins 3.70 eV above that.", "The remaining notes are on the crystal's structure and ground state.", "The crystal lies 28 meV per atom above another structure of this formula, one built by analogy with a form of RbNdF₄, in space group Pnma.", "The magnetic order is undecided, since the lowest states are too close to rank with confidence."]}, "run_times": {"this_property": ["Our DFT code, r²SCAN single point with density of states (6 atoms, 196 k-points, 1,764-point k-mesh for the density of states, spin-polarised): 17 s on 16 vCPUs (Intel Xeon)."]}}